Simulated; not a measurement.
{"formula": "NH4Br", "space_group": "P-43m", "property": "orbital make-up of the electronic states", "method": {"name": "r²SCAN+rVV10, with Löwdin's projections of the states", "program": "our DFT code", "known_error": "In our tests on 61 crystals, our DFT code and VASP agreed within 0.05 eV on a centre and 1 point on a share nine times in ten, but another choice of orbitals often changes a share by 10 to 60% of itself, and typically moves a centre by 0.1 eV, or by 0.3 for an early metal's d and 0.7 for a metal's p."}, "notes": ["Our DFT code projects the states on free atoms' orbitals, made orthogonal by Löwdin's method, and our own script averages over energy, so counts and shares are approximate.", "A shell's centre is the mean energy of the middle 80% of its filled states, over all its element's atoms, and its marks are the means around their 10% and 90% points. Its count includes its share of the bonds, so a formally empty shell has one too.", "What a shell has below the lowest energy that is counted, as in the 2s bands of N, O and F, is left out, so its count can be short.", "Energies are from the valence-band top, and states are counted down to −12 eV. A shell may have gaps between its marks, so its centre is a mean and needn't be a level. Weight in a distant band can pull a mark far out, and the centre too.", "The shares of the highest filled and the lowest empty state are means over any states that are degenerate with them. Those within 0.3 eV can differ, since a flatter band nearby can outweigh that state.", "These states are calculated without spin–orbit coupling, which would split Br 4p.", "The remaining notes are on the crystal's structure and ground state.", "In a crystal of molecules, the gap in r²SCAN+rVV10 was typically 35 to 45% narrower than by G₀W₀ in our tests."], "caution": "Some of these results are doubtful; see the notes after them.", "values": {"filled_shells": {"N 2p": {"electrons_per_atom": 4.2, "centre_eV": -7.8, "lower_mark_eV": -8.0, "upper_mark_eV": -7.0}, "H 1s": {"electrons_per_atom": 0.5, "centre_eV": -7.8, "lower_mark_eV": -8.0, "upper_mark_eV": -6.0}, "Br 4p": {"electrons_per_atom": 5.7, "centre_eV": -0.78, "lower_mark_eV": -1.4, "upper_mark_eV": -0.2}}, "shares_within_0.3_eV_of_the_valence_band_top_percent": {"Br 4p": 96, "N 2p": 2, "H 1s": 1, "the rest": 1}, "shares_within_0.3_eV_of_the_conduction_band_bottom_percent": {"H 1s": 58, "Br 4p": 2, "the rest": 40}, "shares_of_the_highest_filled_state_percent": {"Br 4p": 98, "H 1s": 1, "the rest": 1}, "shares_of_the_lowest_empty_state_percent": {"H 1s": 59, "the rest": 41}}, "structure": {"cell": {"a": 3.985}, "sites": [["N", "1a", 0, 0, 0], ["H", "4e", 0.1496, 0.1496, 0.1496], ["Br", "1b", 0.5, 0.5, 0.5]], "relaxed_in": "r²SCAN+rVV10", "starting_structure": "a measured one, of the deuterated compound, from the Crystallography Open Database"}, "ground_state": {"method": "r²SCAN+rVV10", "program": "our DFT code", "energy_above_hull_meV_per_atom": 0, "magnetic_order": "none"}, "notes_on_the_results": {"notes": ["The rest of the states lies in shells that aren't named, such as most elements' outer s, or in no orbital, as between the atoms. At the conduction-band bottom it is so large that the named shells are a poor description."]}, "run_times": {"this_property": ["Our DFT code, r²SCAN+rVV10 single point with density of states (6 atoms, 7×7×7 k-mesh, 14×14×14 k-mesh for the density of states): 6 s on 4 vCPUs (AMD EPYC)."]}}